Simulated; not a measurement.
{"formula": "SrMg3Ag", "space_group": "P2_1/m", "property": "plasma frequency and Fermi velocity", "method": {"name": "r²SCAN", "program": "The DFT code and BoltzTraP2 26.3.1", "known_error": "In our tests on 28 metals, its plasma frequencies missed the measured ones by 13% in the median and were mostly too high, most of all in the magnets Fe and FeSn, at 1.7 and 2.6 times the measured."}, "notes": ["BoltzTraP2 interpolated the bands from 4715 irreducible k-points. The sums over the Fermi surface are at 300 K, without spin–orbit coupling. The plasma frequency is Drude's, unscreened. All electrons are taken to have one mean free path λ, which isn't calculated. Correlations that make electrons heavier are left out."], "structure": {"cell": {"a": 5.944, "b": 6.168, "c": 7.717, "beta": 112.57}, "sites": [["Sr", "2e", 0.2031, 0.25, 0.136], ["Mg", "2e", 0.6621, 0.25, 0.6141], ["Mg", "4f", 0.2195, 0.0058, 0.6922], ["Ag", "2e", 0.612, 0.25, 0.9648]], "relaxed_in": "r²SCAN", "starting_structure": "a calculated one from the Alexandria database"}, "values": {"plasma_frequency_eV": 4.44, "rms_fermi_velocity_1e5_m_per_s": 6.14, "resistivity_times_mean_free_path_1e-16_ohm_m2": 16.9, "lowest_plasma_frequency_eV": 4.14, "highest_plasma_frequency_eV": 4.96, "resistivity_times_mean_free_path_along_best_axis_1e-16_ohm_m2": 14.2, "resistivity_times_mean_free_path_along_worst_axis_1e-16_ohm_m2": 19.4}, "ground_state": {"method": "r²SCAN", "program": "dft", "energy_above_hull_meV_per_atom": 50, "magnetic_order": "none"}, "notes_on_the_results": {"notes": ["The plasma frequency is 4.96 eV at 7° from the normal to the ab plane, 4.15 along b and 4.14 at 7° from a, with a root mean square of 4.44. On their own k-mesh, these sums have 0.52 states per eV and atom at the Fermi level.", "The resistivity times λ is 14.2 × 10⁻¹⁶ Ω m² at 11° from the normal to the ab plane, 18.2 along b and 19.4 at 11° from a, with a harmonic mean of 16.9."]}, "run_times": {"this_property": ["r²SCAN single point with band energies, 11 runs (10 atoms, 200 k-points): from 11 s (bands at 91 k-points) to 42 s (bands at 1,571 k-points) on 16 vCPUs (AMD EPYC), summing to 4.4 min.", "BoltzTraP2, band interpolation and Boltzmann transport, 4 runs (10 atoms, 6 bands): from 4 s (91 irreducible k-points) to 11 s (1,640 irreducible k-points) on 4 vCPUs (AMD EPYC), summing to 25 s.", "BoltzTraP2, band interpolation and Boltzmann transport (10 atoms, 6 bands, 4,715 irreducible k-points): 53 s on 32 vCPUs (Intel Xeon).", "Together these used 1.7 vCPU-hours."]}}